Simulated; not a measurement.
{"formula": "K2AgNbS4", "space_group": "Fddd", "property": "electric field gradients and quadrupole couplings", "method": {"name": "r²SCAN+rVV10", "program": "dft", "known_error": "In our tests on 74 crystals, 83 quadrupole couplings of various elements lay typically 10% from the measured ones, and within 25% four times in five, though small ones can be far off."}, "notes": ["The gradients are for atoms at rest. Vzz is the tensor's principal value of largest size. A coupling is the size of eQVzz/h, for the isotope's tabulated quadrupole moment Q (Stone, IAEA, INDC(NDS)-0833, 2021).", "The remaining notes are on the crystal's structure and ground state.", "r²SCAN+rVV10 puts Cu's and Ag's filled d levels too high, so such a compound's gap is typically 0.6 to 1.1 eV too narrow, and can close."], "values": {"sites": {"K": {"Vzz_1e21_V_per_m2": 0.76, "asymmetry": 0.6, "isotope": "39K", "quadrupole_coupling_size_MHz": 1.1, "highest_NQR_line_MHz": 0.584}, "Ag": {"Vzz_1e21_V_per_m2": -5.04, "asymmetry": 0.2}, "Nb": {"Vzz_1e21_V_per_m2": -2.3, "asymmetry": 0.37, "Vzz_axis": "along b", "isotope": "93Nb", "quadrupole_coupling_size_MHz": 17.8, "highest_NQR_line_MHz": 2.94}, "S": {"Vzz_1e21_V_per_m2": 5.02, "asymmetry": 0.28, "isotope": "33S", "quadrupole_coupling_size_MHz": 8.42, "highest_NQR_line_MHz": 4.27}}}, "structure": {"origin_choice": 2, "cell": {"a": 5.889, "b": 13.079, "c": 22.374}, "sites": [["K", "16g", 0.125, 0.125, 0.4434], ["Ag", "8a", 0.125, 0.125, 0.125], ["Nb", "8b", 0.125, 0.125, 0.625], ["S", "32h", 0.0904, 0.2701, 0.9343]], "relaxed_in": "r²SCAN+rVV10", "starting_structure": "a measured one from the Crystallography Open Database"}, "ground_state": {"method": "r²SCAN+rVV10", "program": "dft", "energy_above_hull_meV_per_atom": 0, "magnetic_order": "none"}, "notes_on_the_results": {"notes": ["By Löwdin's projections, Nb's d orbitals hold 4.00 electrons, and dxy + dx²−y² − (dxz + dyz)/2 − dz² is −0.04, with z along the axis of Vzz. These counts move charge from anions to cations, so they compare only between sites with like neighbours, and to about 0.03 electron. A positive imbalance makes Vzz more positive, but uneven p orbitals, which aren't counted, often outweigh it."]}, "run_times": {"this_property": ["r²SCAN+rVV10 single point with electric field gradients (16 atoms, 120 k-points): 12 s on 16 vCPUs (AMD EPYC).", "r²SCAN+rVV10 single point (16 atoms, 120 k-points): 14 s on 16 vCPUs (AMD EPYC).", "Together these used 6.9 vCPU-minutes."]}}